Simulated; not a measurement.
{"formula": "Na4U3NpN8", "space_group": "R-3m", "property": "effective masses", "method": {"name": "r²SCAN without spin–orbit coupling or phonons, as the bare bands' conductivity masses, averaged over each edge's carriers at 300 K", "program": "The DFT code and BoltzTraP2 26.3.1"}, "notes": ["A carrier's mass is the harmonic mean over directions.", "The distance to the next band is the least at one k-point, among the states within 0.1 eV of the edge.", "The masses are averaged over magnetic domains.", "A density-of-states mass is that of one band with both spins which would hold as many carriers.", "The moments are held in their order, which a real crystal may have lost at 300 K. Another order, even of nearly the same energy, can halve or double a heavy mass.", "The calculated cell is nearly 4 copies of a smaller one. That folds the bands, so the next band can be the same one, brought from another wavevector.", "In reality an actinide's 5f bands are much changed by spin–orbit coupling and by correlation, which are left out, so the figures for any edge that is made of them are only a rough guide.", "The remaining notes are on the crystal's structure and ground state.", "A partly filled 5f shell has several states in r²SCAN, and a calculation can end in one that is up to 0.1 eV per atom above the lowest, with another gap and another ranking of the magnetic orders. In our tests against measurement, r²SCAN bound U₂N₃ too strongly, by 0.12 to 0.15 eV per atom, though it had UN's formation energy right.", "The ground state's moments on uranium and neptunium are the spins alone, without the orbital moments that spin–orbit coupling brings. The real moments on uranium and neptunium, and their order, may be quite different, or they may vanish.", "r²SCAN puts the filled 5f levels of uranium and neptunium too high and the empty ones too low, so the real gap may be much wider than r²SCAN's.", "The ground state's two gaps alone don't show whether spin–orbit coupling has inverted the bands.", "With spin–orbit coupling a gap in r²SCAN is usually too narrow, unless the bands are inverted, so it needn't be nearer the real one than the gap without.", "r²SCAN can choose the wrong magnetic order, or give one to a crystal that really has none."], "caution": "Some of these results are doubtful; see the notes after them.", "values": {"electron_mass_mₑ": 22, "electron_masses_by_direction_mₑ": {"in the ab plane": 20, "along c": 28}, "electron_density_of_states_mass_mₑ": 11, "effective_density_of_conduction_states_at_300_K_per_cm3": 9.1e+20, "distance_to_the_next_conduction_band_of_its_spin_eV": 0.19, "distance_to_the_conduction_bottom_of_the_other_spin_eV": 0.16, "hole_mass_mₑ": 8.0, "hole_masses_by_direction_mₑ": {"in the ab plane": 7.2, "along c": 10}, "hole_density_of_states_mass_mₑ": 6.3, "effective_density_of_valence_states_at_300_K_per_cm3": 3.9e+20, "distance_to_the_next_valence_band_of_its_spin_eV": 0.2, "distance_to_the_valence_top_of_the_other_spin_eV": 1.33}, "structure": {"cell": {"a": 7.035, "c": 16.824}, "sites": [["Na", "3a", 0, 0, 0], ["Na", "9e", 0.5, 0, 0], ["U", "9d", 0.5, 0, 0.5], ["Np", "3b", 0, 0, 0.5], ["N", "6c", 0, 0, 0.2288], ["N", "18h", 0.1604, 0.8396, 0.1059]], "relaxed_in": "r²SCAN", "starting_structure": "a calculated one from the Alexandria database"}, "ground_state": {"method": "r²SCAN", "program": "dft", "energy_above_hull_meV_per_atom": 7, "magnetic_order": "ferromagnetic", "kind_of_order_is_decided_in_this_method": false}, "notes_on_the_results": {"notes": ["Spin–orbit coupling, which is left out, takes much of r²SCAN's gap, so the real masses may be far from these, and even several times lighter.", "The gap of these bands, 0.33 eV, is well under HSE06's, 2.08, so their edges may be other states than the real ones, or have other shapes.", "The remaining notes are on the crystal's structure and ground state.", "A distortion to a lower symmetry strains the crystal by up to 0.3% and shifts atoms by up to 0.06 Å, which is averaged out in the structure that is given."], "on_the_method": {"known_error": "We have no test on magnets or on bands as narrow as its electrons' and holes', whose masses depend strongly on the functional, and whose real carriers often hop as small polarons."}}, "run_times": {"this_property": ["r²SCAN single point with band energies, 5 runs (16 atoms, 168 k-points, spin-polarised): from 96 s (bands at 48 k-points) to 2.8 min (bands at 320 k-points) on 16 vCPUs (AMD EPYC), summing to 12 min.", "BoltzTraP2, band interpolation and Boltzmann transport (16 atoms, 11 bands, 372 irreducible k-points): 10 s on 4 vCPUs (AMD EPYC).", "Together these used 3.1 vCPU-hours."]}}